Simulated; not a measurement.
{"formula": "BiInCl6", "space_group": "C2", "property": "orbital make-up of the electronic states", "method": {"name": "r²SCAN+rVV10, with Löwdin's projections of the states", "program": "our DFT code", "known_error": "In our tests on 61 crystals, our DFT code and VASP agreed within 0.05 eV on a centre and 1 point on a share nine times in ten, but another choice of orbitals often changes a share by 10 to 60% of itself, and typically moves a centre by 0.1 eV, or by 0.3 for an early metal's d and 0.7 for a metal's p."}, "notes": ["Our DFT code projects the states on free atoms' orbitals, made orthogonal by Löwdin's method, and our own script averages over energy, so counts and shares are approximate.", "A shell's centre is the mean energy of the middle 80% of its filled states, over all its element's atoms, and its marks are the means around their 10% and 90% points. Its count includes its share of the bonds, so a formally empty shell has one too.", "Energies are from the valence-band top, and states are counted down to −17 eV. A shell may have gaps between its marks, so its centre is a mean and needn't be a level. Weight in a distant band can pull a mark far out, and the centre too.", "The shares of the highest filled and the lowest empty state are means over any states that are degenerate with them. Those within 0.3 eV can differ, since a flatter band nearby can outweigh that state.", "The rest of the states lies in shells that aren't named, such as most elements' outer s, or in no orbital, as between the atoms.", "These states are calculated without spin–orbit coupling, which would split Bi 6p and In 5p.", "The remaining notes are on the crystal's structure and ground state.", "Without spin–orbit coupling, the gap in r²SCAN+rVV10 of a compound of Pb, Bi or Po can be far wider than the real one, as it is in PbTe and Bi₂Te₃.", "With spin–orbit coupling a gap in r²SCAN+rVV10 is usually too narrow, so it needn't be nearer the real one than the gap without."], "structure": {"cell": {"a": 6.697, "b": 11.622, "c": 6.297, "beta": 110.55}, "sites": [["Bi", "2a", 0, 0, 0], ["In", "2a", 0, 0.3318, 0], ["Cl", "4c", 0.2299, 0.1769, 0.2536], ["Cl", "4c", 0.2297, 0.3342, 0.7562], ["Cl", "4c", 0.24, 0.4852, 0.2495]], "relaxed_in": "r²SCAN+rVV10", "starting_structure": "a calculated one from the Open Quantum Materials Database"}, "values": {"filled_shells": {"Bi 6s": {"electrons_per_atom": 2.0, "centre_eV": -8.63, "lower_mark_eV": -12.3, "upper_mark_eV": -1.0}, "Bi 6p": {"electrons_per_atom": 1.8, "centre_eV": null, "lower_mark_eV": null, "upper_mark_eV": -2.2}, "In 5s": {"electrons_per_atom": 0.8, "centre_eV": -6.32, "lower_mark_eV": -14.7, "upper_mark_eV": -4.8}, "In 5p": {"electrons_per_atom": 1.4, "centre_eV": null, "lower_mark_eV": null, "upper_mark_eV": -2.3}, "Cl 3p": {"electrons_per_atom": 5.4, "centre_eV": -1.71, "lower_mark_eV": -3.7, "upper_mark_eV": -0.6}}, "shares_within_0.3_eV_of_the_valence_band_top_percent": {"Cl 3p": 85, "Bi 6s": 14, "the rest": 1}, "shares_within_0.3_eV_of_the_conduction_band_bottom_percent": {"In 5s": 45, "Cl 3p": 34, "Bi 6p": 11, "In 5p": 1, "the rest": 8}, "shares_of_the_highest_filled_state_percent": {"Cl 3p": 85, "Bi 6s": 14, "the rest": 1}, "shares_of_the_lowest_empty_state_percent": {"In 5s": 55, "Cl 3p": 35, "Bi 6p": 1, "the rest": 9}}, "ground_state": {"method": "r²SCAN+rVV10", "program": "our DFT code", "energy_above_hull_meV_per_atom": 17, "magnetic_order": "none"}, "notes_on_the_results": {"notes": ["Part of Bi 6p lies far down, among the s bands, which pull its lower mark down to −14.1 eV, and can pull its centre too, which comes out at −4.36 eV, so neither is given as a value.", "Part of In 5p lies far down, among the s bands, which pull its lower mark down to −14.4 eV, and can pull its centre too, which comes out at −7.67 eV, so neither is given as a value."]}, "run_times": {"this_property": ["Our DFT code, r²SCAN+rVV10 single point with density of states (8 atoms, 5×5×5 k-mesh, 10×10×10 k-mesh for the density of states): 33 s on 16 vCPUs (Intel Xeon)."]}}